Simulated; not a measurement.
{"formula": "SrCaCo", "space_group": "C2/m", "property": "Bader charges", "method": {"name": "r²SCAN+rVV10, with Bader's analysis of the density", "program": "our DFT code", "known_error": "In our tests on over 100 crystals, our DFT code's and VASP's mean charges of an element differed by 0.01 e in the median, and by about 0.3 e at most, in perchlorates, where our DFT code's match a calculation with all the electrons."}, "notes": ["A Bader charge is not an oxidation state: in a salt it's usually smaller, and in an alloy it also counts how the atoms share the space.", "Our own script averages the atoms' charges, and gives any maximum of the density on a bond between two like atoms of a non-metal or metalloid to those atoms.", "Electrons between the atoms, as in an electride, count as an atom's unless the density has a maximum there.", "The remaining notes are on the crystal's structure and ground state.", "r²SCAN puts the magnetic metals Cr, Fe and Co too low in energy beside many of their compounds, so one that has been made can seem unstable, most of all where that element is among its competing phases.", "r²SCAN+rVV10 can give a metal moments that are too large, or that the real one lacks, and can choose the wrong order."], "values": {"mean_charges_e": {"Sr": 0.91, "Ca": 0.82, "Co": -1.73}, "mean_basin_volumes_Å3": {"Sr": 32.9, "Ca": 29.2, "Co": 39.7}}, "structure": {"cell": {"a": 15.715, "b": 4.051, "c": 6.497, "beta": 100.02}, "sites": [["Sr", "4i", 0.0852, 0, 0.2863], ["Ca", "4i", 0.3302, 0, 0.1884], ["Co", "4i", 0.2578, 0, 0.5765]], "relaxed_in": "r²SCAN+rVV10", "starting_structure": "a calculated one from the Alexandria database"}, "ground_state": {"method": "r²SCAN+rVV10", "program": "our DFT code", "energy_above_hull_meV_per_atom": 164, "magnetic_order": "antiferromagnetic"}, "run_times": {"this_property": ["Our DFT code, r²SCAN+rVV10 single point with Bader charges (12 atoms, 288 k-points, spin-polarised): 2.7 min on 16 vCPUs (Intel Xeon)."]}}